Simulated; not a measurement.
{"formula": "SmSnF7", "space_group": "P2_1/c", "property": "dielectric response", "method": {"name": "r²SCAN perturbation theory, at 0 K", "program": "our DFT code", "known_error": "In our tests against measurements, in r²SCAN, electronic permittivities of main-group and closed-shell compounds were typically 4% too high (65 crystals), and static ones under 20 were 4% off (85, mostly measured at room temperature), but no tested crystal had 4f in the core without being an oxide."}, "notes": ["The indices and the reflectance, at normal incidence, hold well below the gap and above the vibrations, and the polarisability is by Clausius and Mossotti's relation. A single permittivity is a mean over directions, and the single index and the reflectance follow from the mean electronic permittivity. The principal indices are listed lowest first, and the birefringence is their spread.", "Tensors have x along a and y in the plane of a and b, and a Born tensor is that of the atom at its site's listed position, with a row for each direction of the field. An element's sites are numbered in the structure's order.", "The listed frequencies are harmonic, at Γ and transverse, with each degenerate set given once. Stability away from Γ wasn't calculated.", "The values leave out spin–orbit coupling.", "The remaining notes are on the crystal's structure and ground state.", "Sm is calculated as trivalent, with its 4f electrons held in the core, so their moment and levels are left out. Its PAW file is pslibrary's, regenerated with an added f projector that was set by agreement with VASP.", "Sm's empty 4f level may really lie below the conduction band, and narrow the gap.", "The gap in r²SCAN is usually too narrow, unless a real 4f level lies inside it.", "The ground state's values with spin–orbit coupling are our DFT code's without it, plus the changes that VASP finds in r²SCAN, since our DFT code can't add it with our PAW files that hold 4f electrons in the core."], "caution": "The crystal's structure or ground state is in some doubt; see the notes after the results.", "values": {"static_permittivity": 6.1, "electronic_permittivity": 2.19, "ionic_permittivity": 3.91, "refractive_index": 1.48, "principal_refractive_indices": [1.477, 1.477, 1.483], "birefringence": 0.006, "reflectance_below_the_gap": 0.037, "electronic_polarisability_Å3_per_formula_unit": 9.27, "static_permittivity_tensor": [[5.75, 0, 0.18], [0, 6.33, 0], [0.18, 0, 6.22]], "electronic_permittivity_tensor": [[2.19, 0, 0.01], [0, 2.18, 0], [0.01, 0, 2.18]], "born_charges_e": [{"site": "Sm", "mean": 3.93, "tensor": [[4.01, 0.16, 0.08], [-0.07, 3.93, 0.05], [0.01, 0.02, 3.86]]}, {"site": "Sn", "mean": 3.91, "tensor": [[3.84, -0.06, -0.02], [0.07, 3.87, -0.1], [0.05, 0.12, 4.01]]}, {"site": "F1", "mean": -1.03, "tensor": [[-1.07, -0.01, -0.42], [0.03, -0.67, 0.04], [-0.44, 0, -1.34]]}, {"site": "F2", "mean": -1.22, "tensor": [[-1.5, 0.66, -0.07], [0.71, -1.42, 0.06], [-0.04, 0.03, -0.74]]}, {"site": "F3", "mean": -1.14, "tensor": [[-1.01, -0.45, 0.4], [-0.44, -1.29, 0.52], [0.39, 0.51, -1.14]]}, {"site": "F4", "mean": -1.12, "tensor": [[-0.99, 0.41, 0.36], [0.41, -1.28, -0.51], [0.34, -0.48, -1.08]]}, {"site": "F5", "mean": -1.09, "tensor": [[-0.72, -0.18, 0.14], [-0.19, -1.26, 0.57], [0.14, 0.56, -1.3]]}, {"site": "F6", "mean": -1.08, "tensor": [[-0.76, 0.17, 0.16], [0.19, -1.23, -0.57], [0.16, -0.55, -1.26]]}, {"site": "F7", "mean": -1.16, "tensor": [[-1.81, -0.02, -0.63], [0, -0.66, -0.01], [-0.61, 0, -1.01]]}], "infrared_active_frequencies_cm-1": [68, 87, 92, 99, 111, 115, 121, 135, 140, 143, 143, 146, 152, 155, 161, 164, 164, 169, 177, 179, 183, 197, 198, 210, 220, 233, 236, 244, 249, 251, 254, 264, 267, 275, 287, 294, 297, 398, 432, 476, 478, 487, 546, 550, 551, 558, 562, 581, 612, 612, 647], "permittivity_that_each_adds": [0.05, 0.05, 0.0, 0.19, 0.01, 0.04, 0.04, 0.06, 0.13, 0.0, 0.01, 0.44, 0.01, 0.02, 0.23, 0.08, 0.03, 0.19, 0.45, 0.0, 0.23, 0.12, 0.3, 0.0, 0.07, 0.0, 0.25, 0.03, 0.01, 0.05, 0.03, 0.01, 0.02, 0.01, 0.01, 0.04, 0.0, 0.11, 0.1, 0.0, 0.0, 0.0, 0.09, 0.07, 0.1, 0.08, 0.16, 0.02, 0.0, 0.0, 0.0], "other_optical_frequencies_cm-1": [57, 65, 69, 75, 75, 86, 88, 92, 96, 107, 116, 120, 124, 134, 138, 144, 144, 155, 159, 180, 181, 185, 191, 192, 197, 210, 213, 242, 248, 250, 251, 253, 267, 272, 276, 277, 284, 294, 301, 308, 399, 445, 466, 475, 480, 483, 547, 549, 555, 557, 566, 621, 630, 636], "highest_polar_longitudinal_frequency_cm-1": 647}, "structure": {"cell": {"a": 9.046, "b": 5.63, "c": 12.172, "beta": 117.96}, "sites": [["Sm", "4e", 0.1877, 0.2413, 0.265], ["Sn", "4e", 0.2726, 0.7445, 0.0425], ["F", "4e", 0.027, 0.7394, 0.9464], ["F", "4e", 0.035, 0.5935, 0.7316], ["F", "4e", 0.2572, 0.5483, 0.1713], ["F", "4e", 0.2708, 0.0255, 0.1382], ["F", "4e", 0.2814, 0.0487, 0.4563], ["F", "4e", 0.2893, 0.5515, 0.4175], ["F", "4e", 0.4822, 0.231, 0.3611]], "relaxed_in": "r²SCAN", "starting_structure": "a calculated one from the Materials Project"}, "ground_state": {"method": "r²SCAN", "program": "our DFT code", "energy_above_hull_meV_per_atom": 0, "magnetic_order_without_4f_moments": "none"}, "notes_on_the_results": {"notes": ["Of the 3.91 that the ions add to the mean permittivity, 0.45 comes from the vibration at 177 cm⁻¹ (kinetic energy 65% F and 31% Sm) and 0.44 from that at 146 cm⁻¹ (52% F, 36% Sm and 13% Sn). The lowest vibration that adds 0.1 or more is at 99 cm⁻¹ (85% F), and adds 0.19. The polar vibrations' mean frequency, weighted by what each adds and taken over inverse squares, is 173 cm⁻¹. That leaves out those under 87 cm⁻¹, which together add only 0.05.", "The lowest optical vibration's kinetic energy is 73% F and 22% Sm, and the highest one's 84% F and 16% Sn.", "The structure's symmetry forbids piezoelectricity.", "The remaining notes are on the crystal's structure and ground state.", "Learned potentials relaxed some other structures of this formula and put them higher, and DFT didn't calculate them, so one may still be lower."]}, "run_times": {"this_property": ["Our DFT code, r²SCAN DFPT Γ-point phonons, permittivity and Born charges with their ground state (36 atoms, 24 k-points): 48 min on 16 vCPUs (Intel Xeon 6975P-C)."]}}